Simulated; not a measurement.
{"formula": "MgRh2Zn2Ga2", "space_group": "R-3m", "property": "plasma frequency and Fermi velocity", "method": {"name": "r²SCAN", "program": "The DFT code and BoltzTraP2 26.3.1", "known_error": "In our tests on 28 metals, its plasma frequencies missed the measured ones by 13% in the median and were mostly too high, most of all in the magnets Fe and FeSn, at 1.7 and 2.6 times the measured."}, "notes": ["BoltzTraP2 interpolated the bands from 544 irreducible k-points. The sums over the Fermi surface are at 300 K, without spin–orbit coupling. The plasma frequency is Drude's, unscreened. All electrons are taken to have one mean free path λ, which isn't calculated. Correlations that make electrons heavier are left out."], "values": {"plasma_frequency_eV": 5.5, "rms_fermi_velocity_1e5_m_per_s": 6.37, "resistivity_times_mean_free_path_1e-16_ohm_m2": 11.3, "lowest_plasma_frequency_eV": 3.99, "highest_plasma_frequency_eV": 6.12, "resistivity_times_mean_free_path_along_best_axis_1e-16_ohm_m2": 9.78, "resistivity_times_mean_free_path_along_worst_axis_1e-16_ohm_m2": 16.3}, "structure": {"cell": {"a": 4.283, "c": 19.729}, "sites": [["Mg", "3a", 0, 0, 0], ["Rh", "6c", 0, 0, 0.2695], ["Zn", "6c", 0, 0, 0.1389], ["Ga", "6c", 0, 0, 0.4061]], "relaxed_in": "r²SCAN", "starting_structure": "a calculated one from the Alexandria database"}, "ground_state": {"method": "r²SCAN", "program": "dft", "energy_above_hull_meV_per_atom": 63, "magnetic_order": "none"}, "notes_on_the_results": {"notes": ["The plasma frequency is 6.12 eV in the ab plane and 3.99 along c, with a root mean square of 5.50. On their own k-mesh, these sums have 0.43 states per eV and atom at the Fermi level.", "The resistivity times λ is 9.78 × 10⁻¹⁶ Ω m² in the ab plane and 16.3 along c, with a harmonic mean of 11.3.", "The remaining notes are on the crystal's structure and ground state.", "The crystal's relaxation began in space group C2/m with 7 atoms in the primitive cell, and ended within 0.03 Å of the higher symmetry of space group R-3m."]}, "run_times": {"this_property": ["r²SCAN single point with band energies, 3 runs (7 atoms, 405 k-points): from 10 s (bands at 204 k-points) to 12 s (bands at 320 k-points) on 16 vCPUs (AMD EPYC), summing to 32 s.", "BoltzTraP2, band interpolation and Boltzmann transport, 2 runs (7 atoms, 4 bands): 8 s (204 irreducible k-points) and 8 s (544 irreducible k-points) on 4 vCPUs (AMD EPYC).", "Together these used 9.6 vCPU-minutes."]}}